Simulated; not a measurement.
{"reaction": "Cu(OMe) → CuH + HCHO", "what": "β-Hydride elimination from OMe in methoxocopper, in the gas", "ligands": {"OMe": "methoxo"}, "about": "Each species is calculated as one uncharged molecule in vacuum, in its lowest form found, whatever its form in a real solid, liquid or vapour. Molecules are chosen to fill series, and some have never been made.", "series": ["β-Hydride elimination from OMe in M(OMe), in the gas", "β-Hydride elimination from X in CuX, in the gas"], "method": {"program": "The DFT code, in Gaussian basis sets, with all electrons and scalar relativity (X2C).", "structures": "Shapes, conformers and spins were searched with the learned potential OrbMol-v2. The lowest few of each spin were then relaxed in PBE0-D3(BJ), which also gave the harmonic vibrations. That used x2c-TZVPPall on C and H, and the energies' basis on other atoms.", "energies": "Single points on those structures, each with a search for lower electronic states, in x2c-TZVPPall (quadruple zeta from K on) with added diffuse functions, and with no counterpoise correction. Open shells are unrestricted, and so is a singlet where that lowers it. Each species has the spin that is lowest in ωB97M-V, which is the main method. ωB97M(2) is a double hybrid. Its second-order term can fail badly for a partly filled d shell, above all in the first row.", "CCSD(T)": "On restricted Hartree–Fock orbitals, in x2c-TZVPPall, plus MP2's change on going to x2c-QZVPPall with added diffuse functions. Hf to Hg instead have cc-pwCVTZ-PP and cc-pwCVQZ-PP, with core potentials. The valence is correlated, with any shells just under it, and the rest is frozen. It isn't extrapolated to a complete basis.", "thermal_terms": "An ideal gas at 1 bar, of rigid rotors with PBE0-D3(BJ)'s unscaled harmonic vibrations. The entropy of modes under about 100 cm⁻¹ is damped by Grimme's formula. Only one conformer counts, so entropies and free energies of floppy molecules are rough. All the methods share these terms, and the spin–orbit shift.", "charges_and_bond_orders": "Intrinsic charges and spin populations come from the DFT code's own form of intrinsic atomic orbitals, and bond orders are Wiberg–Mayer indices in similar orbitals.", "spin_orbit_coupling": "Only degenerate radicals' first-order lowering is counted, from their PBE0 orbitals, or for a free atom from the DFT code's built-in PBE atom."}, "check_against_measurements": "This kind of step is unchecked, as the check had no such case. On 16 measured enthalpies of reductive elimination (of H2, CH4, SiH4 or a halogen, mostly from groups 13 and 14), ωB97M-V is off by a mean of 11 kJ/mol (3.7%), and passes the marks that were set beforehand.", "check_of_the_search": "Of 139 random reactions that were searched again, with 2.5 times the effort and other random starts, 0 of 263 species and 2 of 32 saddles came out over 4 kJ/mol lower. The largest fall in a barrier was 41 kJ/mol (13%). The reaction enthalpies moved by a mean of 0.1 kJ/mol (0.04%). That leaves out 1 whose repeat hadn't ended.", "doubts": ["Some of these results are doubtful; see the notes after them."], "products_less_reactants": {"enthalpy_at_298_K_kJ_per_mol": {"ωB97M-V": 67.5, "PBE0-D3(BJ)": 77.6, "r²SCAN-D4": 80.8, "ωB97M(2)": 73.7, "CCSD(T)": 70.5}, "agreement": "The 5 values agree on its sign. They span 13 kJ/mol, or 20% of ωB97M-V's.", "its_parts_kJ_per_mol": {"ωB97M-V electronic energy": 87.4, "spin–orbit shift": 0.0, "PBE0-D3(BJ) zero-point energy": -24.9, "heating to 298 K": 5.0}, "PBE0-D3(BJ)_entropy_at_298_K_J_per_mol_K": 129, "ωB97M-V_Gibbs_energy_at_1_bar_kJ_per_mol": {"298 K": 29, "500 K": 3, "700 K": -24}, "D3(BJ)_dispersion's_part_of_PBE0's_value_kJ_per_mol": 3.7}, "barrier": {"path": "One step, in the reactant's spin, in which a hydrogen moves from the ligand's β carbon to the centre, through a four-membered ring. No other mechanism was searched, and one may be faster.", "search": "It's the lowest found in 16 tries with the learned potential OrbMol-v2, refined in PBE0-D3(BJ). It was followed downhill to both sides in PBE0-D3(BJ) too.", "check_against_measurements": "This reaction counts as unchecked, as the check had too few cases like it. A check on 9 measured activation energies (of β-hydride elimination from alkyls of B, Al and Ga, and of the decay of SiH4, Si2H6 and GeH4) missed its marks, as only 5 gave a saddle in PBE0. With ωB97M-V added for such saddles, 9 of the same cases give one, and ωB97M-V is off by a mean of 10 kJ/mol (6.3%), and most on Si2H6, whose saddle lies under its products. Its changes between like molecules are 83% off, and too few are clear for a verdict.", "from_the_separate_reactants_to_the_saddle_without_tunnelling": {"enthalpy_at_298_K_kJ_per_mol": {"ωB97M-V": 104.0, "PBE0-D3(BJ)": 104.7, "r²SCAN-D4": 102.4, "ωB97M(2)": 106.6, "CCSD(T)": 96.0}, "agreement": "The 5 values agree on its sign. They span 11 kJ/mol, or 10% of ωB97M-V's.", "its_parts_kJ_per_mol": {"ωB97M-V electronic energy": 120.4, "spin–orbit shift": 0.0, "PBE0-D3(BJ) zero-point energy": -15.3, "heating to 298 K": -1.1}, "PBE0-D3(BJ)_entropy_at_298_K_J_per_mol_K": -9, "ωB97M-V_Gibbs_energy_at_1_bar_kJ_per_mol": {"298 K": 107, "500 K": 108, "700 K": 110}, "D3(BJ)_dispersion's_part_of_PBE0's_value_kJ_per_mol": -0.5}, "saddle_in_PBE0-D3(BJ)": {"imaginary_wavenumber_cm⁻¹": 858, "breaking": [{"bond": "C–H", "length_Å": 1.548, "order": 0.51}, {"bond": "Cu–O", "length_Å": 1.955, "order": 0.18}], "forming": [{"bond": "Cu–H", "length_Å": 1.586, "order": 0.24}], "moving_hydrogen's_intrinsic_charge_e": -0.24, "centre's_intrinsic_charge_e": 0.83, "atoms_Å": "Cu 0.000 0.000 0.000; C 0.862 1.386 -1.199; O 1.660 1.008 -0.227; H 0.448 2.403 -1.165; H 1.111 1.078 -2.224; H -0.547 0.750 -1.286"}}, "rates": {"method": "Transition-state theory for this one path, with no tunnelling or recrossing. It's capped where the step or its reverse would outrun the collisions of hard spheres 5 Å across. It's the forward rate alone, in the high-pressure limit, so a small molecule at a reactor's pressure can be far slower, and a surface far faster. The rates aren't checked against measurements, and an error of 10 kJ/mol changes one 8-fold at 300 °C. The methods share their entropies, whose error can be tenfold too, and isn't in the spread.", "200 °C": {"log10_of_the_rate_per_s": {"ωB97M-V": 1.0, "PBE0-D3(BJ)": 1.0, "r²SCAN-D4": 1.2, "ωB97M(2)": 0.8, "CCSD(T)": 1.9}, "spread_across_methods_in_powers_of_ten": 1.2, "in_ωB97M-V": {"set_by": "the saddle", "ΔH_kJ_per_mol": 104, "log10_of_the_prefactor_of_exp(−ΔH/RT)_per_s": 12.5}}, "300 °C": {"log10_of_the_rate_per_s": {"ωB97M-V": 3.1, "PBE0-D3(BJ)": 3.1, "r²SCAN-D4": 3.3, "ωB97M(2)": 2.9, "CCSD(T)": 3.9}, "spread_across_methods_in_powers_of_ten": 1.0, "in_ωB97M-V": {"set_by": "the saddle", "ΔH_kJ_per_mol": 104, "log10_of_the_prefactor_of_exp(−ΔH/RT)_per_s": 12.6}}, "400 °C": {"log10_of_the_rate_per_s": {"ωB97M-V": 4.6, "PBE0-D3(BJ)": 4.6, "r²SCAN-D4": 4.7, "ωB97M(2)": 4.4, "CCSD(T)": 5.2}, "spread_across_methods_in_powers_of_ten": 0.8, "in_ωB97M-V": {"set_by": "the saddle", "ΔH_kJ_per_mol": 103, "log10_of_the_prefactor_of_exp(−ΔH/RT)_per_s": 12.6}}}, "species": [{"species": "Cu(OMe)", "name": "methoxocopper", "formula": "CH3CuO", "spin": "singlet", "spins_tried": ["singlet", "triplet"], "starts_relaxed": {"by the learned potential": 30, "by DFT, until clearly higher": 10}, "in_PBE0-D3(BJ)": {"bonds_to_the_centre": [{"ligand": "OMe", "count": 1, "distances_Å": {"Cu–O": 1.766}, "bond_order": 0.69, "relaxed_force_constant_N_per_m": 297, "ligand's_intrinsic_charge_e": -0.59}], "centre's_charge_e": {"intrinsic": 0.59, "Bader": 0.56}, "dipole_moment_D": 3.5, "highest_filled_level_eV": -6.34, "orbital_gap_eV": 3.73, "zero_point_energy_kJ_per_mol": 106.6, "entropy_at_298_K_J_per_mol_K": 286, "strongest_harmonic_infrared_bands_[cm⁻¹,km/mol]": [[571, 34], [1114, 146], [2964, 133], [3011, 62], [3026, 36]], "atoms_Å": "Cu 0.000 0.000 0.000; C 0.453 1.266 -2.413; O 0.968 0.446 -1.408; H 0.175 2.269 -2.058; H 1.234 1.398 -3.173; H -0.423 0.838 -2.920"}}, {"species": "CuH", "name": "copper monohydride", "formula": "HCu", "spin": "singlet", "spins_tried": ["singlet", "triplet"], "starts_relaxed": {"by the learned potential": 14, "by DFT, until clearly higher": 2}, "in_PBE0-D3(BJ)": {"bonds_to_the_centre": [{"ligand": "H", "count": 1, "distances_Å": {"Cu–H": 1.461}, "bond_order": 0.94, "relaxed_force_constant_N_per_m": 223, "ligand's_intrinsic_charge_e": -0.25}], "centre's_charge_e": {"intrinsic": 0.25, "Bader": 0.21}, "dipole_moment_D": 2.61, "highest_filled_level_eV": -6.66, "orbital_gap_eV": 4.7, "zero_point_energy_kJ_per_mol": 11.7, "entropy_at_298_K_J_per_mol_K": 196, "strongest_harmonic_infrared_bands_[cm⁻¹,km/mol]": [[1954, 57]], "atoms_Å": "Cu 0.000 0.000 0.000; H -1.442 0.007 -0.235"}}, {"species": "HCHO", "name": "formaldehyde", "formula": "CH2O", "smiles": "C=O", "spin": "singlet"}], "notes_on_the_results": {"doubts": ["CCSD(T) is unsure for Cu(OMe), whose T1 diagnostic is 0.041."]}, "run_times": ["search over shapes, conformers and spins, with the learned potential OrbMol-v2, 3 runs (2 to 6 atoms): 12 to 21 s each on 4 vCPUs (AMD EPYC, Intel Xeon).", "PBE0-D3(BJ) relaxations and vibrations, in the DFT code, 3 runs (2 to 6 atoms): 8 to 391 s each on 4 vCPUs (AMD EPYC).", "single points in four functionals, with PBE0's charges and bond orders, in the DFT code, 4 runs (2 to 6 atoms): 11 to 196 s each on 4 vCPUs (AMD EPYC).", "CCSD(T) in a triple-zeta basis, and MP2 in a quadruple-zeta one, in the DFT code, 2 runs (6 atoms): 24 to 28 s each on 8 vCPUs (AMD EPYC).", "CCSD(T) in a triple-zeta basis, and MP2 in a quadruple-zeta one, in the DFT code, 2 runs (2 to 4 atoms): 4 to 7 s each on 4 vCPUs (AMD EPYC).", "search for the saddle point, with the learned potential OrbMol-v2 (6 atoms): 46 s on 4 vCPUs (AMD EPYC).", "PBE0-D3(BJ) saddle search and vibrations, in the DFT code (6 atoms): 152 s on 4 vCPUs (AMD EPYC)."]}